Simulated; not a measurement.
{"formula": "LaPt2AlSi", "space_group": "P4/nmm", "property": "orbital make-up of the electronic states", "method": {"name": "r²SCAN, with Löwdin's projections of the states", "program": "our DFT code", "known_error": "In our tests on 61 crystals, our DFT code and VASP agreed within 0.05 eV on a centre and 1 point on a share nine times in ten, but another choice of orbitals often changes a share by 10 to 60% of itself, and typically moves a centre by 0.1 eV, or by 0.3 for an early metal's d and 0.7 for a metal's p."}, "notes": ["Our DFT code projects the states on free atoms' orbitals, made orthogonal by Löwdin's method, and our own script averages over energy, so counts and shares are approximate.", "A shell's centre is the mean energy of the middle 80% of its filled states, over all its element's atoms, and its marks are the means around their 10% and 90% points. Its count includes its share of the bonds, so a formally empty shell has one too.", "Energies are from the Fermi level, and states are counted down to −12 eV, or −17 for La 5d, Al 3p and Si 3p. A shell may have gaps between its marks, so its centre is a mean and needn't be a level. Weight in a distant band can pull a mark far out, and the centre too.", "Densities of states are of both spins, and are converged to about 5%, except beside narrow peaks and in dips. Those at the Fermi level are averaged over about 0.1 eV, so beside a steep edge they take in its tail.", "The rest of the states lies in shells that aren't named, such as most elements' outer s, or in no orbital, as between the atoms. Most metals' empty p shells aren't projected on, so their neighbours' counts and shares take in part of that weight.", "The d shell of La is wide enough to take in part of the neighbours' states, so its weight in the filled states and at the Fermi level can be too high.", "The f shell of La is empty in the free atom, so its count is mixed in from other states, and its weight in the filled states and at the Fermi level depends much on the projection.", "These states are calculated without spin–orbit coupling, which would split Pt 5d."], "values": {"filled_shells": {"La 5d": {"electrons_per_atom": 2.2, "centre_eV": -2.77, "lower_mark_eV": -7.3, "upper_mark_eV": -0.2}, "La 4f": {"electrons_per_atom": 0.2, "centre_eV": -2.28, "lower_mark_eV": -5.3, "upper_mark_eV": -0.2}, "Pt 5d": {"electrons_per_atom": 9.0, "centre_eV": -3.97, "lower_mark_eV": -5.7, "upper_mark_eV": -2.1}, "Al 3p": {"electrons_per_atom": 2.2, "centre_eV": -3.26, "lower_mark_eV": -7.5, "upper_mark_eV": -0.3}, "Si 3p": {"electrons_per_atom": 2.8, "centre_eV": -4.01, "lower_mark_eV": -6.7, "upper_mark_eV": -0.6}}, "states_at_the_fermi_level_per_eV_per_atom": 0.6, "mean_states_per_eV_per_atom_in_ranges_from_the_fermi_level": {"−1.5 to 0 eV": 0.52, "−0.3 to 0 eV": 0.67, "0 to 0.3 eV": 0.54, "0 to 1.5 eV": 0.41}, "shares_at_the_fermi_level_percent": {"La 5d": 28, "Pt 5d": 23, "Al 3p": 20, "Si 3p": 16, "La 4f": 3, "the rest": 11}, "states_at_the_fermi_level_per_eV_per_atom_of_its_element": {"La 5d": 0.82, "La 4f": 0.086, "Pt 5d": 0.35, "Al 3p": 0.59, "Si 3p": 0.47}}, "structure": {"origin_choice": 2, "cell": {"a": 4.295, "c": 10.225}, "sites": [["La", "2c", 0.25, 0.25, 0.2476], ["Pt", "2a", 0.75, 0.25, 0], ["Pt", "2c", 0.25, 0.25, 0.638], ["Al", "2b", 0.75, 0.25, 0.5], ["Si", "2c", 0.25, 0.25, 0.875]], "relaxed_in": "r²SCAN", "starting_structure": "a calculated one from the Open Quantum Materials Database"}, "ground_state": {"method": "r²SCAN", "program": "our DFT code", "energy_above_hull_meV_per_atom": 0, "magnetic_order": "none"}, "notes_on_the_results": {"notes": ["Within 1.5 eV of the Fermi level the density of states, per eV and atom and averaged over about 0.1 eV, is highest (0.89) at −0.40 eV. It stays above half of that from −0.72 to +0.53 eV. Within 1.5 eV of the Fermi level it is lowest (0.28) at the upper end of that range."]}, "run_times": {"this_property": ["Our DFT code, r²SCAN single point with density of states (10 atoms, 256 k-points, 1,575-point k-mesh for the density of states): 17 s on 16 vCPUs (AMD EPYC)."]}}